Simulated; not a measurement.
{"formula": "LiMoO2", "space_group": "R-3m", "property": "infrared spectrum", "method": {"name": "r²SCAN+U (U = 2.7 eV on Mo), from the harmonic vibrations at Γ and the Born charges, with those charges from Berry phases, and with the electronic permittivity in HSE06", "program": "dft", "known_error": "In our tests of r²SCAN on 200 measured infrared and Raman lines of 41 crystals, half of the frequencies were within 1.6% and nine in ten within 7%, soft ones worst, but no intensity was compared with a measurement; none of those tests was on a magnet."}, "notes": ["In our tests HSE06's electronic permittivity was 5% below the measured one in MnO, and 7 to 25% below PBEsol+U's in four oxides.", "By symmetry, the optical modes are A1g + Eg, seen in Raman spectra alone; and 2A2u + 2Eu, seen in infrared spectra alone.", "Only a few kinds of bond are examined in naming a mode's motion, so it may also stretch others.", "The magnetic order has less symmetry than the atoms, and the modes are averaged over its domains, so any splitting that it causes is left out.", "The lines are at their harmonic, transverse frequencies. Stability away from Γ wasn't calculated. Intensities are areas, averaged over directions and for a mole of the formula as it's written. A relative one has the largest as 100, and is null where symmetry forbids the line. Brackets give the direction of the field that is absorbed. Only the main shares of the kinetic energy are given.", "The remaining notes are on the crystal's structure and ground state.", "The gap in r²SCAN+U may be too narrow, but a U on Mo or W can also open a gap in a crystal that is really a metal.", "r²SCAN+U can choose the wrong magnetic order, or give one to a crystal that really has none."], "caution": "The crystal's structure or ground state is in some doubt; see the notes after the results.", "values": {"infrared_active_lines": 4, "strongest_line_cm-1": 422, "its_intensity_km_per_mol": 1573, "total_intensity_km_per_mol": 2663, "highest_polar_longitudinal_frequency_cm-1": 651, "lines": [{"frequency_cm-1": 170, "symmetry": "Eu (⊥ c)", "relative_intensity": 23, "raman_active": false, "kinetic_energy": "Li 95%", "motion": "stretches Li–O"}, {"frequency_cm-1": 371, "symmetry": "A2u (∥ c)", "relative_intensity": 42, "raman_active": false, "kinetic_energy": "Li 78%, O 22%", "motion": "stretches Li–O"}, {"frequency_cm-1": 422, "symmetry": "Eu (⊥ c)", "relative_intensity": 100, "raman_active": false, "kinetic_energy": "O 75%, Mo 25%", "motion": "stretches Mo–O"}, {"frequency_cm-1": 433, "symmetry": "Eg", "relative_intensity": null, "raman_active": true, "kinetic_energy": "O 100%", "motion": "stretches Mo–O"}, {"frequency_cm-1": 526, "symmetry": "A2u (∥ c)", "relative_intensity": 4, "raman_active": false, "kinetic_energy": "O 55%, Mo 29%, Li 17%", "motion": "stretches Mo–O"}, {"frequency_cm-1": 544, "symmetry": "A1g", "relative_intensity": null, "raman_active": true, "kinetic_energy": "O 100%", "motion": "stretches Mo–O"}]}, "structure": {"cell": {"a": 3.057, "c": 15.054}, "sites": [["Li", "3a", 0, 0, 0], ["Mo", "3b", 0, 0, 0.5], ["O", "6c", 0, 0, 0.2474]], "relaxed_in": "r²SCAN+U (U = 2.7 eV on Mo)", "starting_structure": "a calculated one from the Materials Project"}, "ground_state": {"method": "r²SCAN+U", "program": "dft", "energy_above_hull_meV_per_atom": 0, "magnetic_order": "antiferromagnetic"}, "notes_on_the_results": {"notes": ["The Born charges, as means over directions and each element's atoms, are 1.29 for Li, 2.91 for Mo and −2.10 for O. A line's dipole needn't follow from the mean Born charges, since their principal values run from 1.12 to 1.64 for Li and from 1.64 to 3.55 for Mo.", "The remaining notes are on the crystal's structure and ground state.", "The lowest calculated mixture of competing phases rests on the fitted energy of Mo, with which that metal's compounds are usually off by 0.1 eV for each of its atoms, and seldom by over 0.3. Alloys and other metal-rich compounds of Mo are left out in r²SCAN+U, and one of them might lower the mixture.", "In its magnetic order, a distortion strains the crystal by up to 1.1% and shifts atoms by up to 0.08 Å, which is averaged out in the structure that is given.", "A U works against bonds between atoms of Mo or W, and favours moments in their place. In this crystal, atoms of Mo or W have moments, and their polyhedra share edges or faces. Not all such neighbours really bond. But if these do, their moments, their couplings and the gap may be false, and a form with shorter bonds may be more stable. An oxide may also seem much more stable than it is: of 36 with such moments, the U lowered the energy above the hull in 28, and by over 100 meV per atom in 11."]}, "run_times": {"this_property": ["r²SCAN+U finite-difference Γ-point phonons with their ground state (16 atoms, 60 k-points, spin-polarised): 52 s on 16 vCPUs (AMD EPYC).", "r²SCAN+U single point with Berry-phase polarisation (16 atoms, 100 k-points, spin-polarised): 32 s on 4 vCPUs (Intel Xeon).", "r²SCAN+U single point with Berry-phase polarisation, 12 runs (16 atoms, 100 k-points, spin-polarised): 10 to 26 s each on 16 vCPUs, summing to 2.8 min.", "HSE06 single point (16 atoms, 16 k-points, spin-polarised): 38 s on 16 vCPUs (AMD EPYC).", "HSE06 DFPT permittivity and Born charges with their ground state (16 atoms, 16 k-points, further k-points of its own for the field's response, spin-polarised): 2.1 min on 16 vCPUs (AMD EPYC).", "Together these used 1.8 vCPU-hours."]}}